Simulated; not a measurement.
{"formula": "Cs2NaBiCl6", "space_group": "Fm-3m", "property": "dielectric response", "method": {"name": "r²SCAN perturbation theory for the field, and r²SCAN+rVV10 finite displacements for the vibrations, at 0 K", "program": "dft", "known_error": "In our tests of r²SCAN on salts of Pb or Bi, without spin–orbit coupling, the static permittivity was typically 17% from the measured one and up to 68% (12 crystals), and no electronic permittivity under 10 was compared with a measurement."}, "notes": ["The indices and the reflectance, at normal incidence, hold well below the gap and above the vibrations, and the polarisability is by Clausius and Mossotti's relation.", "Tensors have x along a and y in the plane of a and b, and a Born tensor is that of the atom at its site's listed position, with a row for each direction of the field.", "The listed frequencies are harmonic, at Γ and transverse, with each degenerate set given once, and a negative one is imaginary. Stability away from Γ wasn't calculated.", "The remaining notes are on the crystal's structure and ground state.", "Without spin–orbit coupling, the gap in r²SCAN+rVV10 of a compound of Pb, Bi or Po can be far wider than the real one, as it is in PbTe and Bi₂Te₃.", "With spin–orbit coupling a gap in r²SCAN+rVV10 is usually too narrow, so it needn't be nearer the real one than the gap without."], "caution": "Some of these results are doubtful; see the notes after them.", "structure": {"cell": {"a": 10.767}, "sites": [["Cs", "8c", 0.25, 0.25, 0.25], ["Na", "4a", 0, 0, 0], ["Bi", "4b", 0.5, 0.5, 0.5], ["Cl", "24e", 0.2502, 0, 0]], "relaxed_in": "r²SCAN+rVV10", "starting_structure": "a measured one from the Crystallography Open Database"}, "values": {"static_permittivity": 8.74, "electronic_permittivity": 2.97, "ionic_permittivity": 5.78, "refractive_index": 1.72, "principal_refractive_indices": [1.722, 1.722, 1.722], "birefringence": 0.0, "reflectance_below_the_gap": 0.07, "electronic_polarisability_Å3_per_formula_unit": 29.5, "static_permittivity_tensor": [[8.74, 0, 0], [0, 8.74, 0], [0, 0, 8.74]], "electronic_permittivity_tensor": [[2.97, 0, 0], [0, 2.97, 0], [0, 0, 2.97]], "born_charges_e": [{"site": "Cs", "mean": 1.3}, {"site": "Na", "mean": 1.42}, {"site": "Bi", "mean": 3.93}, {"site": "Cl", "mean": -1.32, "tensor": [[-2.38, 0, 0], [0, -0.79, 0], [0, 0, -0.79]]}], "infrared_active_frequencies_cm-1": [48, 84, 180, 221], "permittivity_that_each_adds": [2.14, 2.18, 0.03, 1.43], "other_optical_frequencies_cm-1": [-19, 43, 68, 108, 235, 288], "highest_polar_longitudinal_frequency_cm-1": 274}, "measured": ["Measured on Cs2NaBiCl6 (Fm-3m): highest zone-centre phonon 286 cm⁻¹ (film, Raman)."], "ground_state": {"method": "r²SCAN+rVV10", "program": "dft", "energy_above_hull_meV_per_atom": 0, "magnetic_order": "none"}, "notes_on_the_results": {"notes": ["Of the 5.78 that the ions add to the mean permittivity, 2.18 comes from the vibration at 84 cm⁻¹ (kinetic energy 75% Cl and 20% Bi), 2.14 from that at 48 cm⁻¹ (62% Cs, 22% Bi and 14% Cl) and 1.43 from that at 221 cm⁻¹ (70% Cl and 23% Na).", "The lowest optical vibration's kinetic energy is 100% Cl, and the highest one's 100% Cl.", "The lowest frequency is too near zero to tell whether the crystal would distort, since for such a vibration a real one under 21 cm⁻¹ can't be told from an imaginary one.", "The structure's symmetry forbids piezoelectricity."]}, "run_times": {"this_property": ["r²SCAN+rVV10 finite-difference Γ-point phonons with their ground state (10 atoms, 3×3×3 k-mesh): 21 s on 16 vCPUs (AMD EPYC).", "r²SCAN DFPT permittivity and Born charges with their ground state (10 atoms, 3×3×3 k-mesh, further k-points of its own for the field's response): 26 s on 4 vCPUs (AMD EPYC).", "Together these used 7.3 vCPU-minutes."]}}